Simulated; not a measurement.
{"material": "amorphous SiO₂/largely crystalline HfO₂ with an oxide layer of 50% P and 50% U", "family": "dipole layers between amorphous silica and largely crystalline hafnia", "design": {"dopant": "U", "codopant": "P", "share": 50}, "added_cations_1e14_per_cm2": {"P": 3.63, "U": 3.63}, "method": "Learned potentials made this structure. NEP89 quenched the two films, and PET-MAD relaxed them, and then, with every mass set to 25 u, melted the middle of the stack at 5000 K, held it at 3200 K for 4.5 ps, cooled it to 1400 K in 9 ps and then to 100 K, and relaxed it. r²SCAN at 500 eV (PAW, Γ point, dipole correction) then relaxed it for up to 12 steps, towards 0.12 eV/Å. Atoms tagged 0 stayed where the potentials put them, and those tagged 2 moved as one body. The undoped stacks' and crystalline oxides' values were calculated beforehand in the DFT code, with the same PAW files. A threshold shift is the vacuum step of a blank, which is the same stack with a layer of HfO₂, less this stack's. In trials with P alone, no chain of bonds joined the silica to the hafnia in 3 of 16 cells. The shift of such a cell is that of two separate faces with the oxide between them, and not of a bonded gate stack.", "check_against_measurements": "This method missed its check: for six elements, differences between mean shifts were 0.32 V off, where 0.25 was allowed and predicting no change gives 0.44. That supports a large change's direction, and not its size. The other quantities are unchecked. No measured shift was compared for P. No measured shift was compared for U.", "limits": "There is no silicon channel, gate metal or fixed charge, and the layer was put at the interface by hand. The potentials have no explicit long-range electrostatics. PET-MAD's energies favour large dipoles more than r²SCAN's do, so it probably exaggerates differences between layers. The slab's free faces can set its gap. The melt's height is fixed by an assumed volume for each oxide, which the added thickness mostly repeats.", "note": "This is one small glass. Its step scatters from glass to glass by 0.6 to 1.2 V, depending on the layer, so only the mean of many is a prediction. A state's shares are as the DFT code divides it among the atoms, and another division would give other shares.", "zero_of_the_shifts": "The blank only adds HfO₂ to HfO₂, which should shift nothing, yet its vacuum step lies 0.26 ± 0.05 V from that of the stack with no layer, for an unknown cause. So the zero of these shifts is unsure by about that much, and those from the blank were mostly more negative than the measured ones.", "threshold_shift_of_all_cells_V": {"mean": -0.467, "standard_error": 0.073, "cells": 119, "mean_from_the_stack_with_no_layer": -0.19}, "left_out_of_the_mean_because": "the gap was under 0.2 eV", "r2SCAN": {"vacuum_step_hafnia_less_silica_eV": -2.965, "slab_gap_eV": 0.04, "highest_filled_state_shares": {"O": 0.95, "Si": 0.04, "Hf": 0.0, "P": 0.0, "U": 0.0}, "lowest_empty_state_shares": {"O": 0.08, "Si": 0.0, "Hf": 0.0, "P": 0.0, "U": 0.92}, "threshold_shift_V": 1.688, "largest_force_left_eV_per_angstrom": 0.083, "dopants": {"P": {"effective_coordination_number": 3.95, "oxygen_bond_angstrom": 1.537, "share_of_its_oxygens_on_Si": 0.25, "share_of_its_oxygens_on_Hf": 0.38}, "U": {"effective_coordination_number": 4.31, "oxygen_bond_angstrom": 1.998, "share_of_its_oxygens_on_Si": 0.18, "share_of_its_oxygens_on_Hf": 0.29}}, "Si_O_Si_bridges": 45, "oxygens_on_one_Si": 7, "O_O_bonds": 0}, "structure_from_the_learned_potentials": {"cell_angstrom": [10.5, 10.5, 31.0], "elements": "O O O O O O Si O Si Si Si O O O O O Si Si Si O O O O O O Si Si Si O O O Si O O O O Si O O O O Si O O O O Si Si O O Si Si O O Si O O O O O Si Si Si Si O O O Si O O O Si O O Hf O O Hf Hf Hf O O O Hf O O O O Hf O O O Hf O O Hf O O O O Hf O Hf O O Hf O O O O O O Hf Hf Hf O Hf Hf O O O Hf Hf O Hf O O O Hf O Hf O O O O O O O O Hf Hf O O Hf O O O O O P U U O P O O P U O O O O P O O O O O O O O O O U", "tags": "010001100100101110101101100111011110100001101111011100001100000110101010222211121121122122122121222111221222211122111111122211121211212121222211111111111111111111111111111111", "positions_angstrom": [[2.609, 7.785, 8.521], [6.678, 9.432, 17.879], [5.663, 5.964, 8.738], [4.306, 8.141, 6.572], [8.296, 1.01, 6.409], [7.568, 8.18, 12.424], [9.916, 0.694, 12.502], [8.242, 5.737, 7.733], [5.286, 4.387, 8.671], [9.001, 3.343, 11.53], [10.488, 8.053, 6.686], [6.395, 3.799, 7.662], [5.158, 3.046, 12.561], [2.153, 3.563, 5.952], [5.29, 3.761, 10.123], [1.167, 9.61, 9.768], [0.452, 5.552, 11.402], [8.825, 5.439, 6.246], [1.318, 7.969, 9.565], [3.838, 4.085, 8.009], [5.454, 1.208, 10.678], [1.234, 5.867, 12.855], [0.274, 1.742, 6.242], [7.419, 3.057, 11.438], [5.132, 8.044, 11.462], [6.728, 1.001, 6.739], [0.624, 3.317, 6.487], [2.427, 0.272, 13.495], [7.432, 7.066, 10.102], [9.723, 0.342, 10.95], [6.477, 1.127, 8.367], [5.893, 0.14, 9.515], [9.526, 4.862, 11.88], [6.888, 9.632, 10.297], [5.384, 1.669, 14.797], [6.797, 8.0, 7.756], [0.602, 3.247, 9.584], [1.538, 8.068, 6.168], [9.853, 0.628, 8.437], [2.889, 5.972, 6.497], [6.051, 10.086, 6.315], [3.59, 8.276, 11.952], [1.242, 1.764, 9.807], [4.785, 4.361, 5.592], [3.08, 1.763, 13.436], [1.252, 4.365, 10.584], [4.394, 2.552, 13.853], [0.283, 0.416, 9.73], [9.567, 6.902, 5.948], [9.544, 3.097, 10.026], [7.767, 9.191, 13.659], [6.719, 8.196, 11.048], [9.976, 4.324, 5.917], [4.895, 9.647, 8.637], [7.15, 6.618, 8.55], [6.222, 2.207, 5.755], [7.852, 8.377, 15.058], [2.491, 7.899, 10.906], [7.487, 4.775, 5.483], [0.604, 3.731, 8.041], [3.409, 4.463, 6.475], [5.507, 8.925, 7.318], [6.265, 3.812, 6.042], [5.872, 2.706, 11.167], [3.364, 9.748, 12.65], [0.049, 7.833, 8.338], [9.591, 2.292, 12.639], [2.859, 7.511, 6.937], [4.933, 7.164, 16.308], [9.984, 9.557, 6.337], [8.963, 10.222, 13.351], [9.77, 0.587, 6.83], [8.926, 3.609, 23.503], [1.933, 8.86, 23.51], [7.176, 10.274, 23.988], [3.676, 1.214, 25.517], [0.36, 4.76, 21.796], [3.684, 0.752, 20.121], [1.9, 3.288, 21.514], [5.428, 2.361, 25.091], [2.31, 10.432, 15.075], [3.625, 4.796, 21.882], [3.681, 8.905, 25.468], [0.105, 0.619, 19.902], [1.593, 2.273, 19.28], [1.929, 6.138, 23.7], [7.179, 6.464, 25.512], [7.284, 6.912, 17.892], [7.178, 5.023, 23.986], [1.928, 3.61, 23.505], [7.033, 7.505, 21.106], [5.431, 3.607, 23.504], [3.677, 10.273, 23.991], [2.312, 5.939, 15.119], [8.928, 8.858, 23.506], [7.362, 5.983, 19.653], [0.179, 6.464, 25.514], [5.426, 0.886, 23.702], [7.178, 1.215, 25.512], [9.134, 7.267, 19.704], [0.123, 6.04, 20.193], [9.025, 1.928, 19.791], [8.927, 2.361, 25.088], [3.679, 3.656, 25.462], [3.673, 7.529, 21.729], [1.93, 7.609, 25.092], [1.928, 0.888, 23.702], [0.177, 1.216, 25.515], [3.68, 6.462, 25.513], [1.83, 7.162, 19.888], [5.455, 5.371, 20.204], [4.703, 7.905, 19.463], [0.178, 10.275, 23.99], [3.678, 5.023, 23.986], [5.401, 8.744, 21.36], [7.274, 9.974, 21.83], [5.434, 3.68, 21.384], [3.648, 6.204, 20.205], [7.188, 4.662, 21.914], [0.258, 2.171, 21.539], [9.824, 10.05, 15.803], [5.429, 7.61, 25.088], [1.928, 2.361, 25.09], [0.177, 8.906, 25.466], [8.882, 8.577, 21.344], [3.696, 10.037, 21.861], [0.05, 9.971, 21.715], [8.928, 0.885, 23.7], [1.87, 8.62, 21.426], [5.426, 8.858, 23.503], [7.336, 0.737, 19.951], [3.618, 2.226, 21.488], [5.429, 6.135, 23.698], [6.971, 4.112, 18.682], [7.176, 8.907, 25.462], [5.246, 3.492, 17.044], [7.178, 3.658, 25.464], [7.005, 2.242, 21.276], [0.175, 3.657, 25.461], [0.178, 5.025, 23.987], [8.929, 7.61, 25.091], [8.929, 6.137, 23.7], [5.474, 10.413, 20.146], [8.868, 3.28, 21.362], [1.989, 10.195, 20.122], [0.468, 10.356, 18.054], [0.381, 6.856, 10.497], [0.944, 0.399, 12.906], [9.924, 7.769, 17.005], [1.959, 6.79, 13.869], [3.85, 5.033, 16.344], [4.535, 8.694, 17.403], [3.88, 10.321, 18.15], [1.66, 3.689, 18.592], [8.849, 9.869, 19.694], [8.949, 4.804, 20.11], [5.986, 3.029, 18.313], [0.952, 9.341, 16.269], [2.424, 8.291, 16.948], [0.41, 4.522, 18.51], [4.905, 2.788, 19.447], [7.321, 0.454, 15.875], [6.087, 0.303, 15.077], [3.331, 7.216, 13.263], [4.064, 3.924, 14.708], [2.415, 3.571, 17.284], [3.606, 5.841, 18.009], [6.676, 1.676, 18.222], [2.427, 4.428, 19.782], [5.014, 9.88, 15.682], [1.115, 7.96, 14.316], [6.401, 10.165, 13.677], [0.127, 7.459, 21.726], [8.256, 8.626, 17.169]]}, "structure_after_r2SCAN": {"cell_angstrom": [10.5, 10.5, 31.0], "elements": "O O O O O O Si O Si Si Si O O O O O Si Si Si O O O O O O Si Si Si O O O Si O O O O Si O O O O Si O O O O Si Si O O Si Si O O Si O O O O O Si Si Si Si O O O Si O O O Si O O Hf O O Hf Hf Hf O O O Hf O O O O Hf O O O Hf O O Hf O O O O Hf O Hf O O Hf O O O O O O Hf Hf Hf O Hf Hf O O O Hf Hf O Hf O O O Hf O Hf O O O O O O O O Hf Hf O O Hf O O O O O P U U O P O O P U O O O O P O O O O O O O O O O U", "tags": "010001100100101110101101100111011110100001101111011100001100000110101010222211121121122122122121222111221222211122111111122211121211212121222211111111111111111111111111111111", "positions_angstrom": [[2.609, 7.785, 8.521], [6.685, 9.233, 17.876], [5.663, 5.964, 8.738], [4.306, 8.141, 6.572], [8.296, 1.01, 6.409], [7.602, 8.154, 12.409], [9.994, 0.673, 12.51], [8.242, 5.737, 7.733], [5.286, 4.387, 8.671], [9.034, 3.297, 11.53], [10.488, 8.053, 6.686], [6.395, 3.799, 7.662], [5.201, 2.985, 12.55], [2.153, 3.563, 5.952], [5.314, 3.759, 10.129], [1.176, 9.586, 9.748], [0.48, 5.495, 11.365], [8.825, 5.439, 6.246], [1.329, 7.949, 9.559], [3.838, 4.085, 8.009], [5.463, 1.184, 10.675], [1.3, 5.774, 12.81], [0.274, 1.742, 6.242], [7.453, 3.016, 11.426], [5.163, 8.012, 11.461], [6.728, 1.001, 6.739], [0.624, 3.317, 6.487], [2.498, 0.204, 13.543], [7.454, 7.047, 10.101], [9.794, 0.325, 10.964], [6.477, 1.127, 8.367], [5.904, 0.13, 9.505], [9.562, 4.818, 11.875], [6.901, 9.62, 10.292], [5.67, 1.714, 14.83], [6.797, 8.0, 7.756], [0.637, 3.211, 9.563], [1.538, 8.068, 6.168], [9.853, 0.628, 8.437], [2.889, 5.972, 6.497], [6.051, 10.086, 6.315], [3.624, 8.244, 11.935], [1.287, 1.734, 9.771], [4.785, 4.361, 5.592], [3.242, 1.645, 13.657], [1.294, 4.317, 10.57], [4.568, 2.475, 13.891], [0.309, 0.404, 9.706], [9.567, 6.902, 5.948], [9.589, 3.045, 10.036], [7.855, 9.143, 13.638], [6.744, 8.182, 11.031], [9.976, 4.324, 5.917], [4.895, 9.647, 8.637], [7.15, 6.618, 8.55], [6.222, 2.207, 5.755], [7.9, 8.289, 15.039], [2.496, 7.888, 10.921], [7.487, 4.775, 5.483], [0.604, 3.731, 8.041], [3.409, 4.463, 6.475], [5.507, 8.925, 7.318], [6.265, 3.812, 6.042], [5.906, 2.68, 11.137], [3.414, 9.705, 12.66], [0.049, 7.833, 8.338], [9.61, 2.254, 12.661], [2.859, 7.511, 6.937], [4.95, 7.176, 16.254], [9.984, 9.557, 6.337], [9.07, 10.15, 13.347], [9.77, 0.587, 6.83], [8.918, 3.528, 23.421], [1.925, 8.779, 23.428], [7.168, 10.192, 23.906], [3.668, 1.133, 25.435], [0.402, 4.727, 21.708], [3.689, 0.684, 20.072], [1.879, 3.234, 21.429], [5.42, 2.28, 25.009], [2.332, 10.227, 15.09], [3.617, 4.721, 21.803], [3.674, 8.824, 25.386], [0.083, 0.548, 19.819], [1.512, 2.251, 19.137], [1.921, 6.057, 23.618], [7.171, 6.383, 25.43], [7.322, 6.707, 17.798], [7.17, 4.942, 23.904], [1.921, 3.529, 23.423], [7.023, 7.419, 21.049], [5.423, 3.526, 23.422], [3.669, 10.192, 23.909], [2.39, 5.83, 15.062], [8.92, 8.777, 23.424], [7.361, 5.86, 19.639], [0.171, 6.383, 25.432], [5.418, 0.805, 23.62], [7.17, 1.134, 25.43], [9.098, 7.21, 19.608], [0.115, 6.001, 20.097], [8.989, 1.842, 19.726], [8.919, 2.28, 25.006], [3.671, 3.575, 25.38], [3.666, 7.452, 21.667], [1.922, 7.528, 25.01], [1.92, 0.807, 23.62], [0.169, 1.135, 25.433], [3.672, 6.381, 25.431], [1.833, 7.114, 19.816], [5.424, 5.295, 20.112], [4.69, 7.839, 19.393], [0.17, 10.194, 23.908], [3.67, 4.942, 23.904], [5.387, 8.652, 21.286], [7.262, 9.896, 21.752], [5.417, 3.6, 21.302], [3.63, 6.137, 20.148], [7.177, 4.598, 21.799], [0.239, 2.117, 21.458], [9.908, 9.859, 15.714], [5.421, 7.529, 25.006], [1.92, 2.28, 25.008], [0.169, 8.825, 25.384], [8.866, 8.505, 21.272], [3.692, 9.954, 21.783], [0.032, 9.908, 21.639], [8.92, 0.804, 23.618], [1.862, 8.562, 21.348], [5.418, 8.777, 23.421], [7.318, 0.644, 19.902], [3.586, 2.154, 21.427], [5.421, 6.054, 23.616], [7.003, 3.912, 18.802], [7.168, 8.826, 25.38], [5.306, 3.493, 17.054], [7.17, 3.576, 25.382], [6.981, 2.149, 21.232], [0.167, 3.576, 25.379], [0.17, 4.944, 23.905], [8.921, 7.529, 25.009], [8.921, 6.056, 23.618], [5.459, 10.312, 20.062], [8.846, 3.189, 21.282], [1.975, 10.166, 20.069], [0.405, 10.177, 18.017], [0.409, 6.812, 10.481], [1.035, 0.456, 12.942], [9.918, 7.554, 16.943], [2.004, 6.697, 13.818], [3.917, 4.993, 16.289], [4.526, 8.687, 17.358], [3.817, 10.296, 18.076], [1.657, 3.667, 18.485], [8.83, 9.794, 19.631], [8.988, 4.735, 20.06], [5.985, 2.911, 18.304], [0.976, 9.15, 16.266], [2.457, 8.137, 17.011], [0.444, 4.553, 18.395], [4.864, 2.664, 19.393], [7.488, 0.325, 15.943], [6.256, 0.292, 15.123], [3.365, 7.172, 13.245], [4.211, 3.883, 14.701], [2.449, 3.567, 17.188], [3.637, 5.789, 17.938], [6.619, 1.542, 18.149], [2.453, 4.352, 19.682], [5.107, 9.963, 15.727], [1.116, 7.818, 14.302], [6.518, 10.146, 13.722], [0.111, 7.402, 21.632], [8.268, 8.428, 17.14]]}, "run_times": ["melt and quench of 2 cells with the learned potential PET-MAD, 64 runs (174 atoms): 2,369 to 5,615 s each on 4 vCPUs (AMD EPYC, Intel Xeon).", "r²SCAN relaxation, 128 runs (174 atoms): 483 to 8,116 s each on 16 vCPUs (AMD EPYC, Intel Xeon).", "HSE06 single point, 4 runs (174 atoms): 619 to 844 s each on 16 vCPUs (AMD EPYC)."]}